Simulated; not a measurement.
{"formula": "PdCrTe3", "space_group": "R-3", "property": "magnetic moments under pressure", "method": {"name": "r²SCAN, from cells of slightly less and more volume with the shape and atoms relaxed, at 0 K", "program": "dft", "known_error": "In our tests of r²SCAN on three strongly magnetic metals, the net moment's fall with pressure was within 12% of the measured one in two of them, but three times too small in YFe₂, and in 29 crystals whose d ln m/d ln V was 1 or more, another meta-GGA found no magnetic order in half, and typically differed by a factor of two in the rest."}, "notes": ["The values leave out spin–orbit coupling.", "The remaining notes are on the crystal's structure and ground state.", "r²SCAN can give a metal moments that are too large, or that the real one lacks, and can choose the wrong order."], "values": {"log_moment_slope_with_log_volume": 0.88, "hydrostatic_bulk_modulus_GPa": 63.2}, "structure": {"cell": {"a": 7.039, "c": 17.412}, "sites": [["Pd", "6c", 0, 0, 0.1562], ["Cr", "6c", 0, 0, 0.3436], ["Te", "18f", -0.0031, 0.3146, 0.252]], "relaxed_in": "r²SCAN", "starting_structure": "a calculated one from the Alexandria database"}, "ground_state": {"method": "r²SCAN", "program": "dft", "energy_above_hull_meV_per_atom": 91, "magnetic_order": "antiferromagnetic"}, "notes_on_the_results": {"notes": ["With 2% less and more volume (steps of 0.02 in ln V), and the shape and atoms relaxed, in the same magnetic order, the pressure changes by +1.32 and −1.21 GPa, which is a bulk modulus of 63.2 GPa. Each 1% of volume changes a by 0.22% and c by 0.56%.", "The integral of the spin density's size, which is 0.82 μB per atom, changes by −1.70% when squeezed and by +1.80% when stretched, so d ln m/d ln V is 0.88."]}, "run_times": {"this_property": ["r²SCAN relaxation in a fixed cell, 5 runs (20 atoms, 196 k-points, spin-polarised): from 51 s (1 step) to 2.0 min (4 steps) on 16 vCPUs (Intel Xeon), summing to 7.0 min."]}}